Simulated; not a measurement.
{"formula": "SnNb2O6", "space_group": "C2/c", "property": "relaxed structure and ground state", "method": {"name": "PBEsol", "program": "dft", "in_general": "The crystal is relaxed with density functional theory in a plane-wave PAW code, using PBEsol, a GGA functional, with spin. DFT starts from a learned potential's guess (PET-MAD or PET-OMat) where that lies near the starting structure, and from the starting structure too where the guess goes far. A few collinear magnetic orders are tried wherever a moment survives, and the relaxation keeps the starting symmetry unless such an order lowers it. All this is at 0 K, for perfectly ordered crystals, without zero-point energy, spin–orbit coupling, a Hubbard U or long-range dispersion forces."}, "values": {"volume_Å3_per_atom": 12.88, "density_g_per_cm3": 5.74, "formation_energy_eV_per_atom": -2.433, "band_gap_eV": 1.72, "least_direct_gap_eV": 1.8, "magnetic_order": "none"}, "structure": {"cell": {"a": 17.114, "b": 4.87, "c": 5.566, "beta": 91.52}, "sites": [["Sn", "4e", 0, 0.2331, 0.25], ["Nb", "8f", 0.1699, 0.2404, 0.6715], ["O", "8f", 0.0729, 0.0785, 0.5903], ["O", "8f", 0.1425, 0.4648, 0.9223], ["O", "8f", 0.2197, 0.0591, 0.3522]], "relaxed_in": "PBEsol", "starting_structure": "a measured one from the Crystallography Open Database", "before_relaxation": {"space_group": "C2/c", "cell": {"a": 17.093, "b": 4.877, "c": 5.558, "beta": 90.85}, "sites": [["Sn", "4e", 0, 0.2405, 0.25], ["Nb", "8f", 0.1699, 0.2419, 0.6723], ["O", "8f", 0.0731, 0.0799, 0.5987], ["O", "8f", 0.1426, 0.4581, 0.9308], ["O", "8f", 0.2192, 0.0632, 0.3527]]}}, "measured": ["Measured at an unlisted temperature: a = 17.093 Å, b = 4.877 Å, c = 5.558 Å and β = 90.85° (Ercit and Černý, The Canadian Mineralogist 26, 899, 1988; COD 9004194). The relaxed volume is 0.1% larger. In the measured cell, the relaxed fractional coordinates put every atom within 0.06 Å of its measured place."], "notes_on_the_results": {"notes": ["Relaxed SnNb₂O₆: space group C2/c, 18 atoms in the primitive cell, 12.88 Å³ per atom, 5.74 g/cm³", "Neighbours: Sn has 4 O (2 at 2.17 and 2 at 2.36 Å) [SnO₄, all to one side, with angles of 75, 79, 91 and 143°]. Nb has 6 O at 1.84 to 2.18 Å [NbO₆ octahedron, uneven bonds, angles 77 to 101°]. O1 has 1 Nb at 1.88 Å and 2 Sn at 2.17 and 2.36 Å. O2 has 2 Nb at 1.84 and 2.04 Å (151° apart). O3 has 3 Nb (1 at 1.96, 1 at 2.13 and 1 at 2.18 Å). The shortest Nb–Nb distance is 3.38 Å, Sn–Sn 3.59 Å and Sn–Nb 3.69 Å.", "Formation energy: −2.433 eV per atom, from white Sn (space group I4_1/amd; PBEsol puts this form 26 meV per atom lower than grey Sn), bcc Nb (space group Im-3m) and O₂ molecules.", "Magnetism: no moments survive from a start with parallel spins.", "Band gap (PBEsol): 1.72 eV, indirect, from the zone-boundary point k = (1, 0, 0) to a point near k = (0.96, 0.26, −0.13). The least direct gap is 1.80 eV, at a point near k = (0.99, 0.2, 0.06). Here k is in the reciprocal axes of the conventional cell."]}, "run_times": {"this_calculation": ["PBEsol single point, 2 runs (18 atoms): 11 s (36 k-points, spin-polarised) and 22 s (196 k-points) on 4 vCPUs (Intel Xeon).", "PBEsol relaxation (18 atoms, 36 k-points, 7 steps): 20 s on 4 vCPUs (Intel Xeon).", "PBEsol single point with band energies (18 atoms, 36 k-points, bands at 94 k-points): 9 s on 16 vCPUs (Intel Xeon).", "PBEsol single point with band energies, 2 runs (18 atoms, 36 k-points): 11 s (bands at 15 k-points) and 16 s (bands at 38 k-points) on 4 vCPUs (Intel Xeon).", "Together these used 7.7 vCPU-minutes."]}}